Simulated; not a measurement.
{"formula": "CsNaLiP", "space_group": "R3m", "property": "relaxed structure and formation energy", "method": {"name": "r²SCAN+rVV10", "program": "dft"}, "notes": ["A learned potential took the relaxation's first steps, and DFT finished it. No distortion of lower symmetry was looked for, except any that an order of spins or orbitals brings, so the crystal may be unstable against one.", "The hull is built from a list of measured and predicted phases of these elements, in the same method. Most of those were relaxed by a learned potential and then loosely by DFT, which in a few left the potential's cell as it was.", "Our list of phases has no other structure of this formula, so none was compared."], "caution": "Some of these results are doubtful; see the notes after them.", "values": {"formation_energy_eV_per_atom": -0.487, "energy_above_hull_meV_per_atom": 62, "cohesive_energy_eV_per_atom": 2.26, "band_gap_eV": 0.41, "gap_is_direct": false, "least_direct_gap_eV": 0.45, "density_g_per_cm3": 2.68, "volume_Å3_per_atom": 30.07, "magnetic_order": "none", "dimensions_of_bonding": 3, "is_polar": true, "nearest_neighbours_Å": {"Li–P": 2.67, "Na–Li": 2.82, "Cs–Na": 3.47}, "neighbours": {"Cs": "4 Na (1 at 3.47 and 3 at 4.05 Å), 4 P (3 at 3.69 and 1 at 3.96 Å) and 3 Li at 3.69 Å", "Na": "3 Li at 2.82 Å, 3 P at 2.82 Å and 4 Cs (1 at 3.47 and 3 at 4.05 Å)", "Li": "3 P at 2.67 Å, 3 Na at 2.82 Å and 3 Cs at 3.69 Å", "P": "3 Li at 2.67 Å, 3 Na at 2.82 Å and 4 Cs (3 at 3.69 and 1 at 3.96 Å)"}, "lowest_mixture_of_other_formulas": [{"formula": "Na3P", "space_group": "P6_3/mmc", "share_of_atoms": 0.333, "formation_energy_eV_per_atom": -0.464, "structure_is_from": "the Materials Project"}, {"formula": "CsLi2P", "space_group": "Pmmn", "share_of_atoms": 0.333, "formation_energy_eV_per_atom": -0.664, "structure_is_from": "Alexandria"}, {"formula": "Cs2LiP", "space_group": "Cmcm", "share_of_atoms": 0.333, "formation_energy_eV_per_atom": -0.517, "structure_is_from": "Alexandria"}], "energy_above_that_mixture_meV_per_atom": 62}, "structure": {"cell": {"a": 4.618, "c": 19.536}, "sites": [["Cs", "3a", 0, 0, 0], ["Na", "3a", 0, 0, 0.1776], ["Li", "3a", 0, 0, 0.464], ["P", "3a", 0, 0, 0.7972]], "relaxed_in": "r²SCAN+rVV10", "before_relaxation": {"source": "a calculated one from the Alexandria database", "space_group": "R3m", "cell": {"a": 4.654, "c": 19.949}, "sites": [["Cs", "3a", 0, 0, 0], ["Na", "3a", 0, 0, 0.1763], ["Li", "3a", 0, 0, 0.462], ["P", "3a", 0, 0, 0.7948]]}}, "notes_on_the_results": {"notes": ["With a gap as narrow as this crystal's, r²SCAN+rVV10 can put the wrong valley lowest, as it does in Ge.", "Through its 3 P, Na shares edges with 3 Li, and corners with 6 Na (Na–P–Na 110°) and 3 Li. Through its 3 P, Li shares edges with 3 Na, and corners with 3 Na and 6 Li (Li–P–Li 120°). That count leaves out Cs.", "The formation energy is relative to bcc Cs, bcc Na, bcc Li and black P (measured enthalpies usually start from red P or else from white P, which lies higher).", "No moments survive from a start with parallel spins.", "The band gap is indirect, from the zone-boundary point k = (0, 0, 1.5) to Γ. The least direct gap lies at Γ. Here k is in the reciprocal axes of the conventional cell.", "In r²SCAN+rVV10, a gap as narrow as this crystal's is often half the real one, or less."], "on_the_method": {"known_error": "On compounds with a large volume per atom in our tests, it missed measured formation enthalpies by 0.06 eV per atom and volumes by 1.7% on average. Its competing phases and elements may have used any of our builds. Put on one zero, their energies agreed within 0.13 meV per atom in nine of ten, but about one magnetic run in fifty ended in another state."}}, "run_times": {"relaxation_and_ground_state": ["The learned potential PET-MAD, first guess at the structure, which DFT may not use (4 atoms): 18 s on 4 vCPUs (AMD EPYC).", "r²SCAN+rVV10 single point, 2 runs (4 atoms): 6 s (320 k-points) and 7 s (108 k-points, spin-polarised) on 4 vCPUs (Intel Xeon).", "r²SCAN+rVV10 relaxation (4 atoms, 196 k-points, 5 steps): 9 s on 4 vCPUs (Intel Xeon).", "r²SCAN+rVV10 single point with band energies, 2 runs (4 atoms, 196 k-points): 6 s (bands at 13 k-points) and 11 s (bands at 151 k-points) on 4 vCPUs (Intel Xeon).", "Together these used 3.8 vCPU-minutes."]}}